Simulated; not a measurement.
{"formula": "U3Pt4Ga2", "space_group": "C2/m", "property": "Bader charges", "method": {"name": "r²SCAN, with Bader's analysis of the density", "program": "our DFT code", "known_error": "In our tests on over 100 crystals, our DFT code's and VASP's mean charges of an element differed by 0.01 e in the median, and by about 0.3 e at most, in perchlorates, where our DFT code's match a calculation with all the electrons."}, "notes": ["Sites are numbered by element in the order of the structure's list, and are given only where an element's atoms differ by 0.05 e or more.", "A Bader charge is not an oxidation state: in a salt it's usually smaller, and in an alloy it also counts how the atoms share the space.", "Our own script averages the atoms' charges, and gives any maximum of the density on a bond between two like atoms of a non-metal or metalloid to those atoms.", "Electrons between the atoms, as in an electride, count as an atom's unless the density has a maximum there.", "The values leave out spin–orbit coupling.", "The remaining notes are on the crystal's structure and ground state.", "A partly filled 5f shell has several states in r²SCAN, and a calculation can end in one that is up to 0.1 eV per atom above the lowest, with another gap and another ranking of the magnetic orders. In our tests, r²SCAN's volumes for metals with moments on uranium ran from 4% too small to 7% too large.", "DFT can miss strong correlation in the 5f bands of uranium, so the real states at the Fermi level may be quite different.", "r²SCAN can give a metal moments that are too large, or that the real one lacks, and can choose the wrong order."], "caution": "The crystal's structure or ground state is in some doubt; see the notes after the results.", "values": {"mean_charges_e": {"U": 1.56, "Pt": -1.3, "Ga": 0.25}, "charges_of_unlike_sites_e": {"U1": 1.65, "U2": 1.52, "Pt1": -1.36, "Pt2": -1.24}, "mean_basin_volumes_Å3": {"U": 19.2, "Pt": 22.3, "Ga": 14.0}}, "structure": {"cell": {"a": 10.459, "b": 4.479, "c": 8.562, "beta": 119.26}, "sites": [["U", "2a", 0, 0, 0], ["U", "4i", 0.353, 0, 0.3201], ["Pt", "4i", 0.0718, 0, 0.3936], ["Pt", "4i", 0.2848, 0, 0.9289], ["Ga", "4i", 0.3516, 0, 0.6821]], "relaxed_in": "r²SCAN", "starting_structure": "a calculated one from the Alexandria database"}, "ground_state": {"method": "r²SCAN", "program": "our DFT code", "energy_above_hull_meV_per_atom": 0, "magnetic_order": "antiferromagnetic"}, "notes_on_the_results": {"notes": ["The remaining notes are on the crystal's structure and ground state.", "The ground state's moments on uranium are the spins alone, without the orbital moments that spin–orbit coupling brings. The real moments on uranium, and their order, may be quite different, and in many such metals they vanish.", "Against the structure on which the magnetic orders were first compared, the lowest one's relaxation strains the crystal by up to 1.8% and shifts atoms by up to 0.11 Å."]}, "run_times": {"this_property": ["Our DFT code, r²SCAN single point with Bader charges (18 atoms, 270 k-points, spin-polarised): 4.7 min on 16 vCPUs (Intel Xeon)."]}}